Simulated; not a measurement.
{"formula": "YMnAlS4", "space_group": "Imma", "property": "band gap", "method": {"name": "HSE06, without phonons or spin–orbit coupling", "program": "dft", "known_error": "In our tests on eight chalcogenides of divalent manganese, HSE06 missed the measured gap by 0.3 eV on average, and was about 1 eV too narrow in the one oxide."}, "notes": ["Whether the gap is direct is judged in the zone of the magnetic cell, which is twice as large as the crystal's primitive cell and folds its bands.", "The remaining notes are on the crystal's structure and ground state.", "r²SCAN can choose the wrong magnetic order, or give one to a crystal that really has none."], "structure": {"cell": {"a": 7.486, "b": 7.561, "c": 10.574}, "sites": [["Y", "4a", 0, 0, 0], ["Mn", "4c", 0.25, 0.25, 0.25], ["Al", "4e", 0, 0.25, 0.6299], ["S", "8h", 0, 0.0072, 0.256], ["S", "8i", 0.2425, 0.25, 0.4971]], "relaxed_in": "r²SCAN", "starting_structure": "a calculated one from the Alexandria database"}, "values": {"band_gap_eV": 1.51, "gap_type": "direct", "least_direct_gap_eV": 1.51}, "ground_state": {"method": "r²SCAN", "program": "dft", "energy_above_hull_meV_per_atom": 75, "band_gap_eV": 0.74, "magnetic_order": "antiferromagnetic"}, "run_times": {"this_property": ["HSE06 single point with band energies (28 atoms, 18 k-points, bands at 7 k-points, spin-polarised): 48 s on 32 vCPUs (AMD EPYC)."]}}